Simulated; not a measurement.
{"material": "amorphous AlNbO₄ on monolayer WS₂", "family": "amorphous insulators on monolayer channels", "design": {"channel": "WS2", "host": "Al", "guest": "Nb", "share": 0.5, "nitrogen": 0}, "what": "one periodic stack of amorphous AlNbO₄ and monolayer WS₂, with two interfaces", "formula": "Al20Nb20W12H8O84S24", "method": "A stack is periodic, with one perfect trigonal prismatic sheet of 12 formula units between the two faces of a film of the insulator. The film was melted and quenched alone by the learned potential PET-MAD, with every mass set to 25 u, and four hydrogens on each face, which extra anions balance (two H₂O in an oxide). Restraints kept it within 21 Å, the anions apart, and each hydrogen on an anion near its face. That potential, with D3's dispersion, laid the sheet on the film and set the stack's height. Then r²SCAN+rVV10 relaxed its atoms for up to about eight steps at Γ, and r²SCAN at one other k-point lined up the sheet and the film's middle by the potentials at their atoms. The insulator's edges are medians over 6 cells of the glass alone, which PET-MAD quenched and r²SCAN relaxed. They are from PBE0 with 1/ε∞ of exact exchange, in one snapshot of PET-MAD's zero-point and 300 K vibrations. The sheet is cut from the 2H crystal, as r²SCAN+rVV10 relaxes that. Its edges are the free sheet's in HSE06, each moved as spin–orbit coupling moves r²SCAN's. The code is our DFT code, but for the crystal, the spin–orbit shifts and the glass's ε∞, which are VASP's.", "check_against_measurements": {"summary": "This method failed its check, against 20 barriers for holes by photoemission on MoS₂ and WS₂ of one or more layers. A change of insulator was 1.31 eV off (root mean square), where 0.5 was allowed and predicting no change gives 1.28. The values were 1.0 eV off, and the worst, one each of TiO₂ and ZnO, 2.5 eV. Three changes of channel on silica were 0.95 eV off, against 0.57. Six conduction edges by internal photoemission were from 0.4 eV too low to 1.4 eV too high. These figures are from before hydrogen was tethered to the anions in the melt. The channel's gap, which the barrier for electrons subtracts, is unchecked, as are the density, the permittivity and the bonds.", "properties": {}}, "caveats": ["The barriers rest on the dipoles of the film's faces, which the potential and the assumed amount of hydrogen set, and the standard errors leave that out. The potential feels no long-range field, and nothing keeps a film unpolarised. So a stack's barriers are for the film's middle, between faces whose own can differ by 2 eV. An insulator that is grown on a sheet may meet it quite differently, and its screening of the sheet's gap isn't included.", "A stack has a gap if r²SCAN gives it over 0.3 eV at its one k-point. The others are averaged in, and the mean is unsound if they are the majority.", "By our own rule, a cell is partly crystallised if its cations' strongest Bragg peak is over half a perfect crystal's. Glassy ones have 0.15 to 0.4 of it, and some lie between.", "The hybrid's gaps of these glasses can miss those of real films by about 2 eV either way. Silica's is 9.9 eV against a measured 8.9 (Afanas'ev and Stesmans, 2000).", "The quick quench leaves defects in some films, such as molecules of water, or silicon with under four anions."], "against_photoemission": "This very pair wasn't compared. In the check's Al₂O₃ on monolayer WS₂, the barrier for holes is 0.32 eV above one group's measured value. This design may miss by another amount.", "this_stack": {"electron_barrier_ev": 0.57, "hole_barrier_ev": 3.205, "r2scan_gap_at_one_k_point_ev": 1.711}, "mean_of_all_stacks": {"electron_barrier_ev": 0.404, "hole_barrier_ev": 3.374, "percent_with_a_gap": 100.0}, "partly_crystallised": false, "strongest_bragg_peak_of_the_cations": 0.376, "closest_pair_across_without_hydrogen": {"atoms": "S–O", "angstrom": 2.94}, "hydrogens_on_no_anion": 0, "oxygens_with_two_or_more_hydrogens": 1, "quench_ps": 14.1, "structure_from_learned_potential": {"lattice_angstrom": [[10.97, 0.0, 0.0], [-5.485, 9.5, 0.0], [0.0, 0.0, 27.336]], "sites_fractional": [["W", 0.193, 0.6888, 0.0509], ["S", 0.8595, 0.3548, 0.9941], ["S", 0.8608, 0.3555, 0.1081], ["W", 0.3595, 0.0218, 0.0519], ["S", 0.0254, 0.6885, 0.9945], ["S", 0.0268, 0.688, 0.1086], ["W", 0.1919, 0.1875, 0.0517], ["S", 0.8589, 0.8538, 0.9943], ["S", 0.8588, 0.8552, 0.1088], ["W", 0.3594, 0.5216, 0.0513], ["S", 0.0267, 0.1883, 0.994], ["S", 0.0253, 0.1887, 0.1084], ["W", 0.5263, 0.8555, 0.0516], ["S", 0.193, 0.5214, 0.994], ["S", 0.1932, 0.5232, 0.1074], ["W", 0.5257, 0.3544, 0.0518], ["S", 0.1929, 0.021, 0.9947], ["S", 0.1926, 0.0213, 0.109], ["W", 0.6923, 0.688, 0.0517], ["S", 0.3589, 0.3542, 0.9946], ["S", 0.3585, 0.3553, 0.1089], ["W", 0.8598, 0.0213, 0.051], ["S", 0.5257, 0.6886, 0.9944], ["S", 0.5249, 0.6888, 0.1087], ["W", 0.6933, 0.1885, 0.0515], ["S", 0.3605, 0.8565, 0.9945], ["S", 0.3587, 0.8547, 0.1082], ["W", 0.8592, 0.5215, 0.0514], ["S", 0.526, 0.188, 0.9946], ["S", 0.5268, 0.1881, 0.1088], ["W", 0.0255, 0.8547, 0.0518], ["S", 0.6919, 0.5211, 0.9946], ["S", 0.6927, 0.5213, 0.1086], ["W", 0.0265, 0.3549, 0.0511], ["S", 0.6924, 0.0218, 0.9942], ["S", 0.6943, 0.0224, 0.1081], ["O", 0.5424, 0.0003, 0.1976], ["O", 0.7243, 0.891, 0.7147], ["O", 0.9394, 0.8302, 0.7212], ["Al", 0.4741, 0.3726, 0.5227], ["O", 0.1795, 0.3089, 0.6786], ["Al", 0.1115, 0.1633, 0.7962], ["O", 0.3542, 0.3794, 0.4822], ["O", 0.821, 0.8404, 0.3298], ["O", 0.7908, 0.2785, 0.2222], ["Al", 0.8994, 0.1879, 0.7809], ["O", 0.3858, 0.4534, 0.3827], ["O", 0.2175, 0.7015, 0.9033], ["O", 0.6473, 0.8721, 0.3788], ["O", 0.7642, 0.1028, 0.6645], ["O", 0.0108, 0.026, 0.6522], ["O", 0.2442, 0.7116, 0.501], ["Nb", 0.0963, 0.6253, 0.4495], ["O", 0.4389, 0.3078, 0.3118], ["Nb", 0.753, 0.5058, 0.4433], ["Nb", 0.4408, 0.8269, 0.5127], ["Al", 0.9288, 0.7732, 0.3129], ["Nb", 0.0827, 0.3958, 0.5819], ["Al", 0.795, 0.0083, 0.5253], ["O", 0.7298, 0.4976, 0.2273], ["Nb", 0.1692, 0.9676, 0.4142], ["O", 0.678, 0.5947, 0.732], ["O", 0.9384, 0.5935, 0.7183], ["Nb", 0.7202, 0.5484, 0.797], ["O", 0.7432, 0.872, 0.4755], ["O", 0.3472, 0.7724, 0.8075], ["Nb", 0.3441, 0.5131, 0.4438], ["Nb", 0.5138, 0.2082, 0.3557], ["O", 0.8795, 0.4164, 0.4399], ["O", 0.5548, 0.1496, 0.6999], ["O", 0.8599, 0.7218, 0.8134], ["Al", 0.1772, 0.8496, 0.2902], ["O", 0.7167, 0.0978, 0.7738], ["O", 0.4021, 0.5927, 0.6777], ["O", 0.0776, 0.588, 0.383], ["O", 0.5574, 0.6226, 0.3066], ["O", 0.9583, 0.3776, 0.6307], ["Nb", 0.8205, 0.6196, 0.676], ["O", 0.4605, 0.671, 0.4789], ["O", 0.9762, 0.343, 0.7458], ["Al", 0.3941, 0.484, 0.8109], ["O", 0.3812, 0.2271, 0.646], ["O", 0.1958, 0.0185, 0.4806], ["O", 0.5383, 0.4621, 0.8271], ["O", 0.02, 0.7895, 0.2593], ["O", 0.9198, 0.7392, 0.6244], ["O", 0.2288, 0.4855, 0.3147], ["Al", 0.9085, 0.9694, 0.7061], ["O", 0.0972, 0.8698, 0.3459], ["Al", 0.799, 0.2167, 0.6154], ["O", 0.3115, 0.6938, 0.2102], ["O", 0.8712, 0.1351, 0.4721], ["O", 0.6737, 0.2847, 0.3108], ["O", 0.161, 0.015, 0.5856], ["Al", 0.2232, 0.6251, 0.3477], ["O", 0.2462, 0.3463, 0.7777], ["O", 0.0021, 0.2015, 0.8317], ["O", 0.6168, 0.3425, 0.4035], ["O", 0.9831, 0.1059, 0.7475], ["O", 0.9409, 0.6508, 0.4663], ["O", 0.2045, 0.8222, 0.4261], ["O", 0.0827, 0.4016, 0.1998], ["Al", 0.2762, 0.0379, 0.5368], ["O", 0.6452, 0.4747, 0.4966], ["Nb", 0.8125, 0.451, 0.2795], ["O", 0.6275, 0.9991, 0.539], ["O", 0.0215, 0.4538, 0.5263], ["O", 0.258, 0.5393, 0.5976], ["Al", 0.158, 0.402, 0.7288], ["O", 0.6326, 0.2039, 0.6041], ["Al", 0.9929, 0.5079, 0.77], ["Al", 0.2998, 0.7577, 0.7431], ["O", 0.3688, 0.7037, 0.386], ["Nb", 0.5689, 0.6994, 0.7134], ["O", 0.8305, 0.5854, 0.3235], ["Nb", 0.4683, 0.6038, 0.6091], ["Nb", 0.4, 0.4541, 0.3145], ["O", 0.1874, 0.5756, 0.7372], ["O", 0.0586, 0.4697, 0.8295], ["Nb", 0.0657, 0.8337, 0.7713], ["Nb", 0.7893, 0.846, 0.4155], ["O", 0.3233, 0.1241, 0.3861], ["Al", 0.9753, 0.9086, 0.5985], ["O", 0.9838, 0.9547, 0.4151], ["Nb", 0.8661, 0.2906, 0.4906], ["O", 0.5072, 0.037, 0.3651], ["O", 0.8671, 0.935, 0.5623], ["O", 0.6941, 0.4368, 0.6566], ["O", 0.1342, 0.0132, 0.7993], ["O", 0.9966, 0.4864, 0.2739], ["O", 0.4967, 0.9235, 0.4551], ["Nb", 0.1804, 0.526, 0.2445], ["Al", 0.4931, 0.8836, 0.3936], ["O", 0.1592, 0.2668, 0.5794], ["O", 0.6873, 0.2469, 0.5048], ["Al", 0.6512, 0.806, 0.3181], ["O", 0.4851, 0.6353, 0.7741], ["Nb", 0.1975, 0.19, 0.634], ["Nb", 0.6303, 0.0367, 0.714], ["O", 0.5641, 0.8701, 0.2834], ["O", 0.3425, 0.9775, 0.267], ["O", 0.1621, 0.4745, 0.448], ["O", 0.0841, 0.6873, 0.8043], ["O", 0.4721, 0.4612, 0.5762], ["O", 0.8784, 0.1999, 0.5612], ["O", 0.4378, 0.2038, 0.5383], ["Nb", 0.433, 0.8813, 0.2422], ["Al", 0.2014, 0.6388, 0.845], ["O", 0.3223, 0.5475, 0.8567], ["Al", 0.5562, 0.2593, 0.6511], ["O", 0.6445, 0.6727, 0.6491], ["O", 0.7317, 0.6513, 0.4134], ["O", 0.3843, 0.9599, 0.5451], ["O", 0.4727, 0.8413, 0.716], ["O", 0.2195, 0.8611, 0.7338], ["O", 0.3215, 0.4422, 0.2435], ["O", 0.235, 0.7235, 0.296], ["O", 0.5031, 0.7501, 0.5707], ["Al", 0.5568, 0.1224, 0.5457], ["O", 0.8052, 0.443, 0.7937], ["H", 0.7122, 0.1854, 0.2141], ["H", 0.8785, 0.2907, 0.2089], ["H", 0.3434, 0.4134, 0.2129], ["H", 0.727, 0.4716, 0.1934], ["H", 0.3474, 0.5535, 0.8907], ["H", 0.0532, 0.379, 0.8372], ["H", 0.4351, 0.7744, 0.8128], ["H", 0.1402, 0.7037, 0.9187]]}, "structure_after_r2scan": {"lattice_angstrom": [[10.97, 0.0, 0.0], [-5.485, 9.5, 0.0], [0.0, 0.0, 27.336]], "sites_fractional": [["W", 0.2347, 0.7267, 0.0506], ["S", 0.9011, 0.3938, 0.9936], ["S", 0.9016, 0.3934, 0.1082], ["W", 0.4011, 0.0601, 0.0514], ["S", 0.0665, 0.7278, 0.9947], ["S", 0.0685, 0.7264, 0.1088], ["W", 0.234, 0.2265, 0.0515], ["S", 0.901, 0.8933, 0.9942], ["S", 0.9009, 0.8941, 0.1092], ["W", 0.4016, 0.5604, 0.0513], ["S", 0.0679, 0.2263, 0.9937], ["S", 0.0675, 0.2272, 0.1087], ["W", 0.5676, 0.8938, 0.0514], ["S", 0.2356, 0.5595, 0.9935], ["S", 0.2349, 0.5606, 0.1077], ["W", 0.5677, 0.3931, 0.0517], ["S", 0.2339, 0.0599, 0.9942], ["S", 0.2348, 0.0604, 0.1091], ["W", 0.7346, 0.7273, 0.0518], ["S", 0.4011, 0.393, 0.9942], ["S", 0.4008, 0.3936, 0.109], ["W", 0.901, 0.0602, 0.0513], ["S", 0.5685, 0.7273, 0.9941], ["S", 0.5674, 0.7272, 0.109], ["W", 0.7343, 0.2269, 0.0512], ["S", 0.4015, 0.894, 0.9936], ["S", 0.3996, 0.8923, 0.1083], ["W", 0.9008, 0.5599, 0.0514], ["S", 0.5675, 0.2269, 0.994], ["S", 0.5679, 0.2263, 0.109], ["W", 0.0674, 0.894, 0.0519], ["S", 0.7339, 0.5602, 0.9943], ["S", 0.7347, 0.56, 0.1091], ["W", 0.0682, 0.3934, 0.0509], ["S", 0.7343, 0.0601, 0.9939], ["S", 0.7345, 0.0606, 0.1087], ["O", 0.5497, 0.0211, 0.2078], ["O", 0.6955, 0.8686, 0.7129], ["O", 0.9043, 0.8082, 0.7188], ["Al", 0.4838, 0.3648, 0.5164], ["O", 0.1581, 0.2906, 0.6784], ["Al", 0.0781, 0.1348, 0.7952], ["O", 0.3547, 0.3692, 0.4798], ["O", 0.8159, 0.8296, 0.3329], ["O", 0.7914, 0.2952, 0.2235], ["Al", 0.8677, 0.1637, 0.7804], ["O", 0.3818, 0.4493, 0.3811], ["O", 0.1932, 0.6854, 0.9015], ["O", 0.6439, 0.8725, 0.3799], ["O", 0.7522, 0.087, 0.6658], ["O", 0.9967, 0.0091, 0.6521], ["O", 0.2446, 0.7119, 0.5032], ["Nb", 0.1115, 0.6366, 0.4478], ["O", 0.4247, 0.296, 0.3068], ["Nb", 0.7512, 0.4974, 0.4278], ["Nb", 0.4445, 0.8219, 0.5136], ["Al", 0.9144, 0.7476, 0.3226], ["Nb", 0.0723, 0.3793, 0.58], ["Al", 0.795, 0.0063, 0.5279], ["O", 0.731, 0.5106, 0.2388], ["Nb", 0.1663, 0.9671, 0.4156], ["O", 0.6475, 0.5698, 0.732], ["O", 0.9129, 0.5824, 0.7225], ["Nb", 0.6903, 0.5221, 0.7962], ["O", 0.7317, 0.8688, 0.4782], ["O", 0.3171, 0.7523, 0.8052], ["Nb", 0.3438, 0.5058, 0.4437], ["Nb", 0.4984, 0.1938, 0.3484], ["O", 0.848, 0.382, 0.4311], ["O", 0.5318, 0.1268, 0.6973], ["O", 0.8307, 0.6964, 0.8112], ["Al", 0.1654, 0.8356, 0.2954], ["O", 0.6849, 0.0711, 0.7722], ["O", 0.3872, 0.5712, 0.6722], ["O", 0.0785, 0.5789, 0.3831], ["O", 0.5583, 0.6163, 0.308], ["O", 0.955, 0.3672, 0.6307], ["Nb", 0.8, 0.6081, 0.6755], ["O", 0.4561, 0.6627, 0.4809], ["O", 0.945, 0.3213, 0.7463], ["Al", 0.3631, 0.4606, 0.8103], ["O", 0.373, 0.2249, 0.6443], ["O", 0.1942, 0.009, 0.4825], ["O", 0.5098, 0.4428, 0.8262], ["O", 0.9984, 0.7475, 0.2686], ["O", 0.9079, 0.7221, 0.6241], ["O", 0.2291, 0.4811, 0.3141], ["Al", 0.8809, 0.9521, 0.703], ["O", 0.0857, 0.8562, 0.3509], ["Al", 0.7937, 0.2049, 0.6171], ["O", 0.3128, 0.7108, 0.2119], ["O", 0.8706, 0.1302, 0.4734], ["O", 0.6698, 0.2779, 0.3094], ["O", 0.1565, 0.0018, 0.5876], ["Al", 0.2245, 0.6165, 0.3485], ["O", 0.2133, 0.32, 0.778], ["O", 0.9682, 0.1718, 0.831], ["O", 0.596, 0.332, 0.3949], ["O", 0.954, 0.0868, 0.7453], ["O", 0.9412, 0.6341, 0.4579], ["O", 0.2178, 0.8278, 0.4247], ["O", 0.0839, 0.4229, 0.1981], ["Al", 0.2752, 0.0303, 0.5387], ["O", 0.6465, 0.4538, 0.4832], ["Nb", 0.818, 0.4511, 0.2848], ["O", 0.6242, 0.9908, 0.5415], ["O", 0.0098, 0.4391, 0.5251], ["O", 0.2558, 0.5172, 0.5903], ["Al", 0.1257, 0.376, 0.729], ["O", 0.6283, 0.1948, 0.6055], ["Al", 0.9606, 0.4848, 0.7718], ["Al", 0.2714, 0.7339, 0.7409], ["O", 0.3653, 0.6963, 0.3891], ["Nb", 0.5427, 0.6747, 0.7123], ["O", 0.8232, 0.5616, 0.3411], ["Nb", 0.4647, 0.5886, 0.6049], ["Nb", 0.3967, 0.4496, 0.3128], ["O", 0.1616, 0.5516, 0.7359], ["O", 0.0309, 0.4474, 0.83], ["Nb", 0.0305, 0.8025, 0.7686], ["Nb", 0.7862, 0.8519, 0.4183], ["O", 0.3119, 0.1187, 0.3845], ["Al", 0.9695, 0.8941, 0.5988], ["O", 0.9817, 0.9565, 0.4183], ["Nb", 0.8593, 0.2866, 0.4861], ["O", 0.4959, 0.0268, 0.3641], ["O", 0.8639, 0.9233, 0.5621], ["O", 0.6813, 0.4228, 0.6575], ["O", 0.0972, 0.9828, 0.796], ["O", 0.9983, 0.4821, 0.279], ["O", 0.4965, 0.9205, 0.4563], ["Nb", 0.1856, 0.536, 0.2442], ["Al", 0.4872, 0.8791, 0.3945], ["O", 0.1487, 0.248, 0.579], ["O", 0.6861, 0.2368, 0.508], ["Al", 0.6482, 0.8001, 0.3202], ["O", 0.4478, 0.6061, 0.7707], ["Nb", 0.1843, 0.1752, 0.6344], ["Nb", 0.6049, 0.0121, 0.7117], ["O", 0.5555, 0.8611, 0.2871], ["O", 0.3299, 0.9759, 0.2745], ["O", 0.1646, 0.4738, 0.4496], ["O", 0.0545, 0.6631, 0.8043], ["O", 0.4938, 0.4659, 0.5684], ["O", 0.8748, 0.1854, 0.5638], ["O", 0.4372, 0.1966, 0.5379], ["Nb", 0.4319, 0.8898, 0.2472], ["Al", 0.1754, 0.6179, 0.8441], ["O", 0.2951, 0.5298, 0.8553], ["Al", 0.5439, 0.2463, 0.6505], ["O", 0.6359, 0.6564, 0.6494], ["O", 0.7307, 0.6604, 0.4155], ["O", 0.3827, 0.9523, 0.5476], ["O", 0.4443, 0.818, 0.7136], ["O", 0.1858, 0.8328, 0.7314], ["O", 0.3263, 0.4556, 0.241], ["O", 0.2371, 0.7213, 0.2992], ["O", 0.5019, 0.7463, 0.574], ["Al", 0.554, 0.1136, 0.5474], ["O", 0.7738, 0.4146, 0.7943], ["H", 0.7106, 0.2017, 0.2166], ["H", 0.8766, 0.3058, 0.2085], ["H", 0.3515, 0.4303, 0.2103], ["H", 0.7592, 0.5348, 0.205], ["H", 0.3064, 0.5235, 0.89], ["H", 0.0254, 0.3576, 0.838], ["H", 0.4102, 0.7701, 0.8129], ["H", 0.1366, 0.7246, 0.9117]]}, "definitions": "The barrier for holes is the channel's valence edge less the insulator's, and that for electrons is the insulator's conduction edge less the channel's. By our own rule, the glass's valence edge passes over one filled level for every 20 anions, which in oxides usually puts it 0.2 to 0.7 eV under the highest, and with nitrogen can put it further. Its conduction edge passes over up to as many empty levels that are spread over fewer than ten atoms.", "run_times": ["r²SCAN and HSE06 on the channel in our DFT code, 2 runs (3 to 12 atoms): 22 to 28 s each on 16 vCPUs (AMD EPYC, Intel Xeon).", "melt, quench and vibrations of the glass with PET-MAD, 6 runs (108 atoms): 1,263 to 2,820 s each on 4 vCPUs (AMD EPYC, Intel Xeon).", "r²SCAN relaxation of the glass in our DFT code, 6 runs (108 atoms): 169 to 514 s each on 16 vCPUs (AMD EPYC, Intel Xeon).", "levels of the glass in our DFT code, once with HSE06 and twice with dielectric-dependent PBE0, 6 runs (108 atoms): 266 to 486 s each on 16 vCPUs (AMD EPYC, Intel Xeon).", "melt and quench of the film with PET-MAD, 16 runs (132 atoms): 2,175 to 5,385 s each on 4 vCPUs (AMD EPYC).", "relaxation of the sheet on the film with PET-MAD and D3, 16 runs (168 atoms): 297 to 723 s each on 4 vCPUs (AMD EPYC, Intel Xeon).", "r²SCAN+rVV10 relaxation of the stack in our DFT code, 16 runs (168 atoms): 68 to 136 s each on 16 vCPUs (AMD EPYC, Intel Xeon)."]}